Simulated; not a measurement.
{"formula": "Pd7Zn", "space_group": "Fm-3m", "property": "Bader charges", "method": {"name": "r²SCAN, with Bader's analysis of the density", "program": "our DFT code", "known_error": "In our tests on over 100 crystals, our DFT code's and VASP's mean charges of an element differed by 0.01 e in the median, and by about 0.3 e at most, in perchlorates, where our DFT code's match a calculation with all the electrons."}, "notes": ["Sites are numbered by element in the order of the structure's list, and are given only where an element's atoms differ by 0.05 e or more.", "A Bader charge is not an oxidation state: in a salt it's usually smaller, and in an alloy it also counts how the atoms share the space.", "Our own script averages the atoms' charges, and gives any maximum of the density on a bond between two like atoms of a non-metal or metalloid to those atoms.", "Electrons between the atoms, as in an electride, count as an atom's unless the density has a maximum there."], "caution": "The crystal's structure or ground state is in some doubt; see the notes after the results.", "structure": {"cell": {"a": 7.777}, "sites": [["Pd", "4a", 0, 0, 0], ["Pd", "24d", 0, 0.25, 0.25], ["Zn", "4b", 0.5, 0.5, 0.5]], "relaxed_in": "r²SCAN", "starting_structure": "a calculated one from the Open Quantum Materials Database"}, "values": {"mean_charges_e": {"Pd": -0.09, "Zn": 0.61}, "charges_of_unlike_sites_e": {"Pd1": -0.02, "Pd2": -0.1}, "mean_basin_volumes_Å3": {"Pd": 15.2, "Zn": 11.2}}, "ground_state": {"method": "r²SCAN", "program": "our DFT code", "energy_above_hull_meV_per_atom": 8, "magnetic_order": "ferromagnetic", "kind_of_order_is_decided_in_this_method": false}, "notes_on_the_results": {"notes": ["The remaining notes are on the crystal's structure and ground state.", "The magnetic order is undecided, since the lowest states are too close to rank with confidence. DFT often gives a metal weak moments that the real one lacks, so this one's may not be real."]}, "run_times": {"this_property": ["Our DFT code, r²SCAN single point with Bader charges (8 atoms, 9×9×9 k-mesh, spin-polarised): 40 s on 4 vCPUs (AMD EPYC)."]}}